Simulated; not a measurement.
{"formula": "SrMn3P2", "space_group": "C2/m", "property": "Bader charges", "method": {"name": "r²SCAN, with Bader's analysis of the density", "program": "our DFT code", "known_error": "In our tests on over 100 crystals, our DFT code's and VASP's mean charges of an element differed by 0.01 e in the median, and by about 0.3 e at most, in perchlorates, where our DFT code's match a calculation with all the electrons."}, "notes": ["Sites are numbered by element in the order of the structure's list, and are given only where an element's atoms differ by 0.05 e or more.", "A Bader charge is not an oxidation state: in a salt it's usually smaller, and in an alloy it also counts how the atoms share the space.", "Our own script averages the atoms' charges, and gives any maximum of the density on a bond between two like atoms of a non-metal or metalloid to those atoms.", "Electrons between the atoms, as in an electride, count as an atom's unless the density has a maximum there.", "The remaining notes are on the crystal's structure and ground state.", "r²SCAN can give a metal moments that are too large, or that the real one lacks, and can choose the wrong order.", "r²SCAN's large moments on Mn made several metals' volumes over 5% too large in our tests."], "structure": {"cell": {"a": 15.38, "b": 3.851, "c": 8.391, "beta": 117.41}, "sites": [["Sr", "4i", 0.1367, 0, 0.0765], ["Mn", "4i", 0.0415, 0, 0.394], ["Mn", "4i", 0.3175, 0, 0.5443], ["Mn", "4i", 0.4057, 0, 0.3406], ["P", "4i", 0.2004, 0, 0.6629], ["P", "4i", 0.4821, 0, 0.7846]], "relaxed_in": "r²SCAN", "starting_structure": "a calculated one from the Alexandria database"}, "values": {"mean_charges_e": {"Sr": 1.41, "Mn": 0.53, "P": -1.49}, "charges_of_unlike_sites_e": {"Mn1": 0.47, "Mn2": 0.56, "Mn3": 0.55, "P1": -1.53, "P2": -1.46}, "mean_basin_volumes_Å3": {"Sr": 19.8, "Mn": 13.3, "P": 25.3}}, "ground_state": {"method": "r²SCAN", "program": "our DFT code", "energy_above_hull_meV_per_atom": 127, "magnetic_order": "antiferromagnetic"}, "run_times": {"this_property": ["Our DFT code, r²SCAN single point with Bader charges (24 atoms, 216 k-points, spin-polarised): 2.6 min on 16 vCPUs (AMD EPYC)."]}}